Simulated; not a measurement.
{"series": "Knocking Si, kicked with any ligands of its own, off bare Si(100), with buckled dimers (p(2×2)), along the normal, after a modification (added F)", "what_changes": "the coverage, and with it the site", "about": "These values are gathered from the members' own records, and the series may have further members that aren't given here. A pair of members is compared in the methods that have both. The methods disagree on it if two put it in opposite orders, each by more than any stated margin, and it's otherwise too close to tell if one is within that margin. Signs are counted likewise. A percentage is null where the mean size is within the margin. Agreement between methods doesn't show that they're right.", "quantities": [{"quantity": "the least kick that takes it off, in eV", "methods_and_checks": ["Molecular dynamics in r²SCAN in VASP, on few k-points, with each threshold found to within 3%. Where surfaces are compared, each has one site, chosen for its few bonds to the host, and beside a foreign atom if any is. It needn't be the easiest site. A group's atoms all get the same velocity, and the threshold for a recoil of just one of them could be quite different. A sample was searched again in other functionals. Three thresholds in r²SCAN were checked against electron-beam damage. A threshold's largest part is the energy to free an atom, which was checked by 24 elements' cohesive energies, without zero-point or spin–orbit terms. In r²SCAN those are a mean of 0.36 eV (6%) off, and the differences between elements 0.51 eV (25%), of which 94% have the right sign. The three thresholds meet the marks that were set beforehand, but those differences miss theirs, of 20%, so a comparison between elemental solids is rough."], "members": [{"member": "none: Si from atom 49, with 3 bonds to Si", "note": "After a weaker kick it comes back while moving fast sideways, and might then bounce off.", "r²SCAN": 8.03}, {"member": "2 in the cell, or 1.7 per nm²: SiF from atom 70, with 3 bonds to Si", "r²SCAN": 7.91}, {"member": "4 in the cell, or 3.4 per nm²: SiF from atom 49, with 3 bonds to Si", "note": "After a weaker kick it comes back while moving fast sideways, and might then bounce off.", "r²SCAN": 8.33, "PBEsol": 8.15, "RPBE": 7.47}, {"member": "6 in the cell, or 5.1 per nm²: SiF from atom 65, with 3 bonds to Si", "note": "After a weaker kick it comes back while moving fast sideways, and might then bounce off.", "r²SCAN": 8.03}, {"member": "8 in the cell, or 6.8 per nm²: SiF from atom 40, with 3 bonds to Si", "r²SCAN": 8.17}, {"member": "10 in the cell, or 8.5 per nm²: SiF₂ from atom 64, with 2 bonds to Si", "note": "Its own record lists doubts.", "r²SCAN": 4.99}, {"member": "12 in the cell, or 10.2 per nm²: SiF₂ from atom 50, with 2 bonds to Si", "note": "Its own record lists doubts.", "r²SCAN": 5.15}, {"member": "16 in the cell, or 13.5 per nm²: SiF₃ from atom 48, with 1 bond to Si", "note": "Its own record lists doubts."}, {"member": "20 in the cell, or 16.9 per nm²: SiF₃ from atom 62, with 1 bond to Si", "r²SCAN": 3.98}]}, {"quantity": "the frozen removal energy, in eV", "methods_and_checks": ["In VASP, on few k-points. The energy to take the kicked atoms far away with every atom frozen, theirs and the slab's, as single points on the r²SCAN structure. The slab and the free atoms are each neutral, and each the lowest that a few starting spins led to. The other methods start from r²SCAN's electronic states, and only rVV10 has long-range dispersion. Nothing relaxes, so it's more than a desorption energy. It can't be measured."], "members": [{"member": "none: Si from atom 49, with 3 bonds to Si", "r²SCAN": 6.34, "r²SCAN+rVV10": 6.47, "PBEsol": 6.44, "RPBE": 5.76, "HSE06": 6.47}, {"member": "2 in the cell, or 1.7 per nm²: SiF from atom 70, with 3 bonds to Si", "r²SCAN": 6.03, "r²SCAN+rVV10": 6.19, "PBEsol": 5.85, "RPBE": 5.18, "HSE06": 6.19}, {"member": "4 in the cell, or 3.4 per nm²: SiF from atom 49, with 3 bonds to Si", "r²SCAN": 6.23, "r²SCAN+rVV10": 6.4, "PBEsol": 6.14, "RPBE": 5.45, "HSE06": 6.28}, {"member": "6 in the cell, or 5.1 per nm²: SiF from atom 65, with 3 bonds to Si", "r²SCAN": 6.16, "r²SCAN+rVV10": 6.32, "PBEsol": 6.02, "RPBE": 5.35, "HSE06": 6.23}, {"member": "8 in the cell, or 6.8 per nm²: SiF from atom 40, with 3 bonds to Si", "r²SCAN": 6.28, "r²SCAN+rVV10": 6.45, "PBEsol": 6.13, "RPBE": 5.46, "HSE06": 6.42}, {"member": "10 in the cell, or 8.5 per nm²: SiF₂ from atom 64, with 2 bonds to Si", "note": "Its own record lists doubts.", "r²SCAN": 3.44, "r²SCAN+rVV10": 3.69, "PBEsol": 3.24, "RPBE": 2.55, "HSE06": 3.33}, {"member": "12 in the cell, or 10.2 per nm²: SiF₂ from atom 50, with 2 bonds to Si", "note": "Its own record lists doubts.", "r²SCAN": 3.45, "r²SCAN+rVV10": 3.7, "PBEsol": 3.25, "RPBE": 2.56, "HSE06": 3.34}, {"member": "16 in the cell, or 13.5 per nm²: SiF₃ from atom 48, with 1 bond to Si", "note": "Its own record lists doubts.", "r²SCAN": 3.08, "r²SCAN+rVV10": 3.4, "PBEsol": 3.03, "RPBE": 2.25, "HSE06": 2.88}, {"member": "20 in the cell, or 16.9 per nm²: SiF₃ from atom 62, with 1 bond to Si", "r²SCAN": 2.94, "r²SCAN+rVV10": 3.26, "PBEsol": 2.88, "RPBE": 2.02, "HSE06": 2.7}], "agreement": {"margin": 0.1, "all methods": {"on_each_member's_sign": {"agree": 9, "disagree": 0}, "on_each_pair's_order": {"agree": 29, "disagree": 0, "too_close_to_tell": 7}}, "r²SCAN+rVV10 against r²SCAN": {"on_each_member's_sign": {"agree": 9, "disagree": 0}, "on_each_pair's_order": {"agree": 31, "disagree": 0, "too_close_to_tell": 5}, "mean_difference": 0.214, "mean_absolute_difference_as_percent_of_the_mean_size": 4.4, "mean_absolute_difference_in_changes_between_members_as_percent_of_their_mean_size": 4.8}, "PBEsol against r²SCAN": {"on_each_member's_sign": {"agree": 9, "disagree": 0}, "on_each_pair's_order": {"agree": 32, "disagree": 0, "too_close_to_tell": 4}, "mean_difference": -0.108, "mean_absolute_difference_as_percent_of_the_mean_size": 2.7, "mean_absolute_difference_in_changes_between_members_as_percent_of_their_mean_size": 6.2}, "RPBE against r²SCAN": {"on_each_member's_sign": {"agree": 9, "disagree": 0}, "on_each_pair's_order": {"agree": 32, "disagree": 0, "too_close_to_tell": 4}, "mean_difference": -0.819, "mean_absolute_difference_as_percent_of_the_mean_size": 16.8, "mean_absolute_difference_in_changes_between_members_as_percent_of_their_mean_size": 6.0}, "HSE06 against r²SCAN": {"on_each_member's_sign": {"agree": 9, "disagree": 0}, "on_each_pair's_order": {"agree": 30, "disagree": 0, "too_close_to_tell": 6}, "mean_difference": -0.0122, "mean_absolute_difference_as_percent_of_the_mean_size": 2.8, "mean_absolute_difference_in_changes_between_members_as_percent_of_their_mean_size": 10.4}}}]}